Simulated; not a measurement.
{"material": "amorphous SiO₂/largely crystalline HfO₂ with an oxide layer of 50% Ba and 50% Sr", "family": "dipole layers between amorphous silica and largely crystalline hafnia", "design": {"dopant": "Ba", "codopant": "Sr", "share": 50}, "added_cations_1e14_per_cm2": {"Ba": 3.63, "Sr": 3.63}, "method": "Learned potentials made this structure. NEP89 quenched the two films, and PET-MAD relaxed them, and then, with every mass set to 25 u, melted the middle of the stack at 5000 K, held it at 3200 K for 4.5 ps, cooled it to 1400 K in 9 ps and then to 100 K, and relaxed it. r²SCAN at 500 eV (PAW, Γ point, dipole correction) then relaxed it for up to 12 steps, towards 0.12 eV/Å. Atoms tagged 0 stayed where the potentials put them, and those tagged 2 moved as one body. The undoped stacks' and crystalline oxides' values were calculated beforehand in the DFT code, with the same PAW files. A threshold shift is the vacuum step of a blank, which is the same stack with a layer of HfO₂, less this stack's.", "check_against_measurements": "This method missed its check: for six elements, differences between mean shifts were 0.32 V off, where 0.25 was allowed and predicting no change gives 0.44. That supports a large change's direction, and not its size. The other quantities are unchecked. No measured shift was compared for Ba. Measured with Sr alone, in other stacks: the most negative of five caps of unknown dose (Kirsch et al., Applied Physics Letters, 2008), whose shifts were 0.25 to 0.6 V in size (Sivasubramani et al., VLSI Symposium 2007).", "limits": "There is no silicon channel, gate metal or fixed charge, and the layer was put at the interface by hand. The potentials have no explicit long-range electrostatics. PET-MAD's energies favour large dipoles more than r²SCAN's do, so it probably exaggerates differences between layers. The slab's free faces can set its gap. The melt's height is fixed by an assumed volume for each oxide, which the added thickness mostly repeats.", "note": "This is one small glass. Its step scatters from glass to glass by 0.6 to 1.2 V, depending on the layer, so only the mean of many is a prediction. A state's shares are as the DFT code divides it among the atoms, and another division would give other shares.", "zero_of_the_shifts": "The blank only adds HfO₂ to HfO₂, which should shift nothing, yet its vacuum step lies 0.26 ± 0.05 V from that of the stack with no layer, for an unknown cause. So the zero of these shifts is unsure by about that much, and those from the blank were mostly more negative than the measured ones.", "threshold_shift_of_all_cells_V": {"mean": -1.174, "standard_error": 0.09, "cells": 127, "mean_from_the_stack_with_no_layer": -0.912}, "r2SCAN": {"vacuum_step_hafnia_less_silica_eV": 0.869, "slab_gap_eV": 3.195, "highest_filled_state_shares": {"O": 0.94, "Si": 0.0, "Hf": 0.02, "Ba": 0.03, "Sr": 0.02}, "lowest_empty_state_shares": {"O": 0.63, "Si": 0.33, "Hf": 0.0, "Ba": 0.01, "Sr": 0.03}, "threshold_shift_V": -2.428, "largest_force_left_eV_per_angstrom": 0.103, "dopants": {"Ba": {"effective_coordination_number": 4.39, "oxygen_bond_angstrom": 2.633, "share_of_its_oxygens_on_Si": 0.35, "share_of_its_oxygens_on_Hf": 0.65}, "Sr": {"effective_coordination_number": 5.26, "oxygen_bond_angstrom": 2.556, "share_of_its_oxygens_on_Si": 0.39, "share_of_its_oxygens_on_Hf": 0.61}}, "Si_O_Si_bridges": 45, "oxygens_on_one_Si": 6, "O_O_bonds": 0}, "structure_from_the_learned_potentials": {"cell_angstrom": [10.5, 10.5, 29.0], "elements": "O O Si O O O O Si Si O O Si O O O Si O O Si Si Si O O Si O O O Si O O Si Si O O O O O Si Si O O O Si Si O O Si O O Si O O O O O O O O O Si O Si Si O O O O Si Si O O Si O Hf O Hf O Hf Hf O O Hf Hf O O O O Hf O O O O O O O Hf O Hf O Hf O Hf O O Hf O O Hf O O O Hf O Hf O O O O O Hf O O O Hf O O O O Hf Hf O Hf Hf Hf O O O Hf O O O O O Hf O Ba Ba Sr Sr O O Sr O Ba O O Sr O Ba O", "tags": "0111010001010011100100100000110011000100101011101110101000011010111101111122111211212222112221121111121221112222222211111211121212211212222112221111111111111111", "positions_angstrom": [[2.293, 9.936, 6.986], [7.948, 0.574, 9.655], [7.821, 8.297, 11.295], [0.771, 4.16, 11.442], [10.026, 10.475, 7.192], [9.033, 5.26, 10.844], [7.614, 9.796, 5.883], [3.198, 8.731, 6.392], [0.568, 2.601, 8.46], [7.176, 9.424, 12.171], [9.346, 1.275, 5.095], [4.543, 1.666, 11.135], [1.461, 1.271, 8.467], [9.196, 4.045, 5.226], [7.363, 4.343, 12.812], [6.19, 6.565, 9.53], [9.35, 8.566, 10.781], [6.15, 9.936, 8.038], [1.002, 10.329, 7.886], [7.079, 2.716, 12.773], [3.392, 6.002, 7.268], [3.493, 7.612, 7.545], [7.678, 6.917, 12.24], [0.441, 7.893, 5.592], [5.853, 1.203, 6.077], [0.282, 7.858, 7.233], [1.754, 5.787, 7.335], [6.083, 5.442, 6.534], [6.537, 5.276, 10.451], [5.308, 0.409, 10.313], [0.398, 6.431, 8.044], [9.341, 2.633, 6.015], [4.72, 7.021, 10.121], [3.405, 0.849, 11.881], [2.081, 8.043, 5.32], [0.166, 2.857, 6.918], [4.703, 9.292, 5.91], [3.126, 3.974, 9.483], [6.062, 10.117, 6.422], [10.09, 9.16, 5.011], [4.668, 5.956, 12.754], [6.029, 2.026, 8.538], [1.547, 7.665, 12.6], [9.2, 10.286, 5.786], [0.942, 9.47, 9.326], [1.619, 3.692, 8.977], [0.096, 9.541, 10.766], [9.614, 5.577, 7.448], [10.183, 0.586, 11.045], [3.948, 6.215, 11.394], [9.743, 2.501, 9.396], [6.267, 6.156, 7.977], [1.987, 7.71, 14.107], [4.55, 5.86, 6.067], [3.848, 2.622, 9.99], [10.116, 6.56, 5.08], [7.469, 5.895, 5.761], [5.995, 3.833, 6.538], [8.076, 2.392, 6.995], [6.422, 0.585, 9.164], [5.657, 2.467, 11.974], [9.087, 5.544, 5.871], [8.982, 1.54, 10.459], [3.85, 4.76, 8.238], [0.367, 6.639, 12.227], [3.192, 4.967, 10.738], [7.135, 7.835, 9.857], [0.116, 5.517, 11.046], [6.465, 2.39, 7.02], [8.279, 2.225, 11.714], [0.526, 6.358, 9.632], [7.654, 5.392, 11.637], [6.363, 4.664, 20.362], [8.248, 0.741, 19.812], [4.646, 0.558, 21.98], [8.138, 1.82, 23.559], [9.956, 9.895, 20.295], [1.259, 5.738, 19.8], [3.067, 3.103, 18.483], [6.384, 2.971, 23.988], [2.963, 2.98, 16.487], [5.42, 7.889, 17.234], [9.884, 4.405, 22.456], [9.959, 1.961, 20.172], [4.646, 5.808, 21.974], [9.891, 0.529, 23.933], [1.135, 0.563, 21.975], [4.64, 7.067, 23.556], [8.423, 5.038, 18.074], [9.978, 8.319, 16.402], [9.894, 8.22, 23.986], [8.142, 8.536, 22.173], [4.643, 8.534, 22.167], [4.481, 9.47, 18.468], [3.084, 6.95, 19.911], [4.639, 1.82, 23.559], [2.853, 1.744, 20.028], [4.661, 5.648, 19.814], [7.857, 2.44, 18.864], [4.571, 0.495, 19.771], [5.482, 6.389, 15.974], [1.136, 1.82, 23.558], [1.235, 9.922, 18.195], [1.135, 3.287, 22.166], [1.137, 7.071, 23.553], [8.59, 7.676, 19.3], [3.296, 7.817, 16.948], [9.677, 3.361, 18.658], [6.395, 0.53, 23.93], [4.638, 3.282, 22.164], [2.888, 5.778, 23.918], [9.891, 9.657, 22.459], [8.134, 5.813, 21.976], [2.887, 4.401, 22.454], [8.136, 3.286, 22.168], [1.13, 5.811, 21.973], [1.05, 4.333, 15.013], [1.053, 2.168, 18.221], [6.368, 9.085, 16.063], [9.837, 8.812, 18.328], [2.858, 4.446, 20.287], [2.888, 8.218, 23.984], [2.796, 9.803, 20.369], [2.659, 8.519, 18.759], [4.252, 4.75, 18.103], [6.389, 5.778, 23.932], [9.86, 4.862, 20.261], [6.388, 8.22, 23.989], [0.96, 2.718, 16.13], [6.394, 9.653, 22.462], [8.146, 0.562, 21.977], [1.09, 0.78, 19.825], [7.917, 5.943, 19.743], [6.387, 4.405, 22.458], [6.44, 10.365, 20.295], [9.886, 2.972, 23.986], [2.888, 0.528, 23.926], [8.14, 7.068, 23.56], [2.887, 2.969, 23.984], [8.654, 10.418, 18.034], [6.045, 6.861, 18.953], [1.14, 8.537, 22.162], [9.885, 5.779, 23.928], [2.891, 9.653, 22.459], [9.539, 3.122, 16.662], [1.409, 2.292, 12.753], [6.416, 3.534, 16.979], [1.546, 9.435, 15.683], [9.944, 5.772, 16.184], [4.809, 2.001, 18.488], [2.83, 7.419, 11.596], [3.392, 9.346, 10.259], [1.141, 9.165, 11.948], [5.704, 7.994, 13.847], [0.734, 1.123, 15.006], [7.126, 2.108, 14.224], [3.192, 5.528, 15.721], [1.058, 4.689, 18.116], [8.307, 0.178, 15.49], [0.842, 7.408, 18.818]]}, "structure_after_r2SCAN": {"cell_angstrom": [10.5, 10.5, 29.0], "elements": "O O Si O O O O Si Si O O Si O O O Si O O Si Si Si O O Si O O O Si O O Si Si O O O O O Si Si O O O Si Si O O Si O O Si O O O O O O O O O Si O Si Si O O O O Si Si O O Si O Hf O Hf O Hf Hf O O Hf Hf O O O O Hf O O O O O O O Hf O Hf O Hf O Hf O O Hf O O Hf O O O Hf O Hf O O O O O Hf O O O Hf O O O O Hf Hf O Hf Hf Hf O O O Hf O O O O O Hf O Ba Ba Sr Sr O O Sr O Ba O O Sr O Ba O", "tags": "0111010001010011100100100000110011000100101011101110101000011010111101111122111211212222112221121111121221112222222211111211121212211212222112221111111111111111", "positions_angstrom": [[2.293, 9.936, 6.986], [7.943, 0.584, 9.634], [7.784, 8.328, 11.252], [0.738, 4.195, 11.373], [10.026, 10.475, 7.192], [8.989, 5.305, 10.791], [7.614, 9.796, 5.883], [3.198, 8.731, 6.392], [0.568, 2.601, 8.46], [7.134, 9.475, 12.086], [9.346, 1.275, 5.095], [4.525, 1.678, 11.122], [1.461, 1.271, 8.467], [9.196, 4.045, 5.226], [7.342, 4.38, 12.774], [6.142, 6.585, 9.523], [9.314, 8.587, 10.725], [6.15, 9.936, 8.038], [1.002, 10.329, 7.886], [7.061, 2.758, 12.734], [3.392, 6.002, 7.268], [3.493, 7.612, 7.545], [7.664, 6.959, 12.207], [0.441, 7.893, 5.592], [5.853, 1.203, 6.077], [0.282, 7.858, 7.233], [1.754, 5.787, 7.335], [6.083, 5.442, 6.534], [6.498, 5.299, 10.432], [5.282, 0.416, 10.303], [0.398, 6.431, 8.044], [9.341, 2.633, 6.015], [4.659, 7.03, 10.092], [3.381, 0.876, 11.877], [2.081, 8.043, 5.32], [0.166, 2.857, 6.918], [4.703, 9.292, 5.91], [3.12, 3.976, 9.487], [6.062, 10.117, 6.422], [10.09, 9.16, 5.011], [4.715, 6.022, 12.723], [6.029, 2.026, 8.538], [1.488, 7.666, 12.613], [9.2, 10.286, 5.786], [0.932, 9.476, 9.319], [1.622, 3.697, 8.953], [0.067, 9.553, 10.749], [9.614, 5.577, 7.448], [10.169, 0.596, 11.044], [3.929, 6.228, 11.399], [9.738, 2.501, 9.378], [6.267, 6.156, 7.977], [1.896, 7.76, 14.123], [4.55, 5.86, 6.067], [3.834, 2.61, 9.956], [10.116, 6.56, 5.08], [7.469, 5.895, 5.761], [5.995, 3.833, 6.538], [8.076, 2.392, 6.995], [6.411, 0.583, 9.17], [5.635, 2.504, 11.933], [9.087, 5.544, 5.871], [8.975, 1.55, 10.449], [3.85, 4.76, 8.238], [0.293, 6.663, 12.222], [3.207, 4.949, 10.753], [7.086, 7.855, 9.828], [0.066, 5.553, 11.03], [6.465, 2.39, 7.02], [8.246, 2.274, 11.659], [0.517, 6.389, 9.625], [7.62, 5.435, 11.609], [6.365, 4.897, 20.355], [8.243, 0.976, 19.836], [4.646, 0.8, 21.982], [8.138, 2.062, 23.561], [9.958, 10.125, 20.289], [1.267, 5.972, 19.804], [3.098, 3.296, 18.513], [6.384, 3.213, 23.99], [2.96, 3.168, 16.507], [5.39, 8.112, 17.238], [9.884, 4.648, 22.459], [9.963, 2.188, 20.189], [4.645, 6.05, 21.976], [9.891, 0.771, 23.935], [1.134, 0.805, 21.978], [4.64, 7.309, 23.558], [8.434, 5.257, 18.077], [9.956, 8.561, 16.422], [9.893, 8.463, 23.988], [8.141, 8.778, 22.175], [4.642, 8.777, 22.17], [4.488, 9.675, 18.463], [3.089, 7.17, 19.879], [4.638, 2.062, 23.561], [2.868, 1.96, 20.053], [4.664, 5.875, 19.817], [7.861, 2.677, 18.889], [4.577, 0.695, 19.783], [5.451, 6.595, 15.973], [1.135, 2.063, 23.56], [1.228, 10.163, 18.182], [1.134, 3.529, 22.168], [1.137, 7.313, 23.555], [8.565, 7.896, 19.292], [3.27, 8.05, 16.93], [9.678, 3.577, 18.687], [6.394, 0.772, 23.933], [4.637, 3.524, 22.166], [2.887, 6.02, 23.92], [9.89, 9.9, 22.462], [8.133, 6.055, 21.978], [2.886, 4.643, 22.456], [8.135, 3.528, 22.17], [1.129, 6.053, 21.975], [1.052, 4.442, 14.96], [1.066, 2.43, 18.261], [6.352, 9.262, 16.033], [9.828, 9.045, 18.365], [2.855, 4.668, 20.271], [2.888, 8.46, 23.986], [2.796, 10.023, 20.361], [2.644, 8.754, 18.761], [4.273, 4.942, 18.106], [6.388, 6.02, 23.934], [9.865, 5.089, 20.255], [6.388, 8.462, 23.992], [0.96, 2.886, 16.155], [6.393, 9.895, 22.464], [8.146, 0.805, 21.979], [1.097, 1.012, 19.845], [7.925, 6.159, 19.754], [6.386, 4.647, 22.46], [6.442, 10.587, 20.293], [9.885, 3.214, 23.988], [2.888, 0.771, 23.928], [8.139, 7.31, 23.562], [2.887, 3.212, 23.986], [8.632, 10.64, 18.06], [6.036, 7.076, 18.932], [1.14, 8.78, 22.164], [9.884, 6.021, 23.93], [2.891, 9.896, 22.461], [9.545, 3.3, 16.678], [1.45, 2.456, 12.838], [6.435, 3.75, 17.034], [1.542, 9.572, 15.685], [10.005, 5.98, 16.26], [4.824, 2.194, 18.495], [2.767, 7.381, 11.614], [3.354, 9.367, 10.357], [1.112, 9.159, 11.923], [5.736, 8.078, 13.881], [0.736, 1.282, 15.031], [7.126, 2.157, 14.176], [3.182, 5.674, 15.829], [1.051, 4.975, 18.081], [8.351, 0.365, 15.57], [0.828, 7.656, 18.861]]}, "run_times": ["melt and quench of 2 cells with the learned potential PET-MAD, 64 runs (160 atoms): 2,020 to 5,320 s each on 4 vCPUs (AMD EPYC, Intel Xeon).", "r²SCAN relaxation, 127 runs (160 atoms): 115 to 1,219 s each on 16 vCPUs (AMD EPYC, Intel Xeon).", "HSE06 single point, 4 runs (160 atoms): 393 to 486 s each on 16 vCPUs (AMD EPYC)."]}